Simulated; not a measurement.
{"material": "amorphous Hf₅₉Ge₂₂Ta₁₉ oxide", "nominal_atomic_percent": {"Ge": 7.11, "Hf": 19.06, "O": 67.69, "Ta": 6.14}, "how_its_cells_were_made": "The learned potential PET-MAD-S 1.6 cooled 6 melts of about 99 atoms (starting temperature 3800 to 4300 K) at 84 to 95 K/ps, with its pressure corrected to DFT's, to 45% of their starting temperature, and then to 300 K in a few ps. VASP, in r²SCAN+rVV10 without spin, then relaxed each glass's atoms and volume at 0 K. Springs kept the hot anions from pairing. So fast a quench leaves more disorder than a real glass has, and the composition may really crystallise or unmix.", "cell": "Number 6 of 6. One cell's values scatter about the glass's.", "atoms_in_the_cell": {"Ge": 7, "Hf": 19, "O": 67, "Ta": 6}, "structure": {"method": "A learned potential's quench, last relaxed in r²SCAN+rVV10 by our DFT code.", "cubic_cell_side_angstrom": 10.73, "positions_angstrom": {"Ge": [[4.7, 6.25, 8.51], [0.32, 5.25, 6.08], [5.38, 1.51, 0.2], [3.13, 4.73, 10.15], [9.94, 8.99, 2.26], [2.39, 2.63, 1.07], [5.79, 8.5, 7.02]], "Hf": [[2.67, 7.78, 6.66], [4.99, 3.82, 2.76], [8.56, 0.31, 10.6], [8.56, 7.51, 9.66], [6.81, 1.28, 3.13], [4.84, 3.17, 7.65], [2.53, 10.25, 0.07], [6.26, 4.5, 10.58], [8.54, 4.44, 4.25], [3.23, 0.23, 7.58], [10.57, 10.14, 7.76], [1.0, 2.39, 8.39], [7.07, 0.87, 7.89], [7.8, 9.41, 4.94], [10.13, 1.0, 4.98], [9.97, 4.2, 0.07], [10.39, 1.47, 1.98], [1.07, 3.91, 3.67], [8.28, 4.49, 7.85]], "O": [[10.11, 10.21, 0.92], [6.24, 10.06, 3.82], [5.12, 2.93, 9.72], [5.8, 7.7, 8.57], [5.78, 0.19, 1.49], [9.05, 0.57, 8.58], [9.85, 2.1, 0.09], [9.64, 9.91, 5.97], [7.35, 6.05, 3.79], [6.95, 3.3, 3.66], [6.06, 4.95, 8.38], [0.67, 3.42, 1.63], [8.07, 0.8, 4.78], [10.28, 8.4, 8.7], [1.16, 1.72, 3.96], [3.89, 8.98, 0.83], [2.93, 7.23, 8.58], [10.32, 10.56, 3.34], [8.79, 8.44, 3.52], [3.1, 0.6, 5.56], [3.66, 4.01, 0.99], [1.74, 7.36, 4.95], [5.01, 4.1, 5.94], [7.9, 9.33, 9.95], [10.36, 3.86, 8.75], [9.65, 4.16, 6.3], [0.9, 6.44, 7.26], [0.25, 1.35, 6.78], [3.81, 10.4, 9.36], [7.01, 9.79, 6.92], [6.11, 2.73, 1.28], [2.03, 5.53, 2.83], [2.87, 2.28, 7.69], [7.42, 4.94, 5.92], [8.12, 4.03, 9.95], [3.5, 4.72, 8.37], [4.21, 9.2, 6.7], [9.78, 2.79, 3.74], [6.14, 5.18, 1.73], [1.6, 4.15, 5.62], [2.9, 3.0, 2.94], [6.38, 8.0, 1.99], [4.59, 5.87, 10.28], [1.98, 3.18, 10.1], [1.25, 0.48, 9.05], [7.31, 6.35, 10.73], [9.09, 7.76, 1.17], [1.46, 8.57, 10.4], [6.7, 0.95, 9.86], [1.7, 9.44, 7.14], [1.76, 5.73, 10.5], [4.89, 1.88, 3.68], [1.5, 1.02, 1.24], [8.97, 4.98, 1.89], [6.53, 7.73, 5.59], [8.4, 6.42, 8.01], [0.86, 8.32, 2.39], [10.45, 5.48, 4.35], [3.96, 7.93, 3.35], [4.48, 6.59, 6.6], [3.67, 1.35, 0.6], [5.12, 1.1, 7.44], [3.32, 10.36, 2.91], [7.13, 2.75, 7.47], [10.18, 6.21, 10.1], [8.31, 1.05, 1.84], [4.72, 5.46, 3.84]], "Ta": [[5.79, 5.74, 5.31], [5.01, 9.23, 2.27], [2.21, 7.31, 3.18], [1.04, 7.12, 9.36], [3.09, 1.15, 3.87], [7.69, 6.56, 1.92]]}}, "density": {"method": "The volume that VASP's r²SCAN+rVV10 gave after the learned potential's quench.", "known_error": "It was 4% from the measured density (root mean square) in 45 oxide glasses and dense films.", "g_per_cm3": 8.14}, "thermal_conductivity": {"method": "Calculated by the harmonic theory of Allen and Feldman, in r²SCAN+rVV10 without spin, by our plane-wave PAW DFT code. That relaxed the cell's atoms again at its volume, to 0.003 eV/Å, and found its force constants by perturbation theory, at 500 eV and Γ. They were interpolated to 4×4×4 wavevectors, with the long-ranged forces of the Born charges. A mode's diffusivity sums its couplings to the others by the heat flux, and we gave that sum's delta function a Gaussian's standard deviation of 1.1 meV, which is four spacings of the lower half of the modes. The modes have Bose–Einstein statistics, and the structure is frozen at every temperature. Anharmonicity, the long free paths of sound waves, any electrons' heat and a film's interfaces are left out.", "known_error": "It usually reads low, and it failed its check on films. For about 55 bulk oxide glasses at room temperature, it gave a median 0.8 of the measured value, and 0.65 to 1.1 for eight in ten. About a quarter of those were measured as diffusivities, which we multiplied by our own heat capacities. For 19 oxide and nitride films the median was 0.8 too, but that range was 0.5 to 1.6, and it predicted the changes between one laboratory's films no better than assuming none. In–Zn and In–Ga–Zn oxides read 0.45 to 0.75, and no oxide of Hf or Zr could be checked. Other temperatures are nearly unchecked, and the cold values can be much lower still, as Si₃N₄'s was at 100 K.", "cautions": ["Some of these results are doubtful; see the notes after them."], "at_300_k_w_per_m_k": 0.771, "along_x_y_and_z_at_300_k_w_per_m_k": [0.764, 0.804, 0.746], "by_temperature_w_per_m_k": {"100 K": 0.375, "150 K": 0.517, "200 K": 0.626, "250 K": 0.71, "300 K": 0.771, "400 K": 0.851, "500 K": 0.897, "600 K": 0.925}, "notes_on_the_results": {"cautions": ["In this cell, some interpolated modes away from Γ are imaginary, and are left out."]}}, "dielectric_response": {"method": "Perturbation theory in r²SCAN+rVV10 by our DFT code, on a shifted 2×2×2 mesh, with the ions' part from the harmonic modes at Γ. One soft mode can dominate that part in a cell.", "known_error": "These weren't themselves checked against measurements. In 356 oxide cells both constants were a median 2% above those of a method in VASP, whose static constant erred by about 25% against measured oxides. That one was 1.6 to 1.8 times too high for five of nine films with much La or Zr, and only 0.4 to 0.6 of the four highest measured constants, those of Nb₂O₅, SrTa₂O₆, LaLuO₃ and a bismuth borate.", "electronic_dielectric_constant": 4.18, "static_dielectric_constant": 19.5, "mean_born_charges_e": {"Ge": 3.87, "Hf": 5.07, "O": -2.37, "Ta": 5.89}}, "run_times": ["r²SCAN+rVV10 relaxation, perturbation theory with a field and Allen–Feldman sums in our DFT code (99 atoms): 796 s on 16 vCPUs (AMD EPYC)."]}